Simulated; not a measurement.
{"material": "amorphous SiO₂/largely crystalline HfO₂ with an oxide layer of 50% Ba and 50% Li", "family": "dipole layers between amorphous silica and largely crystalline hafnia", "design": {"dopant": "Li", "codopant": "Ba", "share": 50}, "added_cations_1e14_per_cm2": {"Ba": 3.63, "Li": 3.63}, "method": "Learned potentials made this structure. NEP89 quenched the two films, and PET-MAD relaxed them, and then, with every mass set to 25 u, melted the middle of the stack at 5000 K, held it at 3200 K for 4.5 ps, cooled it to 1400 K in 9 ps and then to 100 K, and relaxed it. r²SCAN at 500 eV (PAW, Γ point, dipole correction) then relaxed it for up to 12 steps, towards 0.12 eV/Å. Atoms tagged 0 stayed where the potentials put them, and those tagged 2 moved as one body. The undoped stacks' and crystalline oxides' values were calculated beforehand in the DFT code, with the same PAW files. A threshold shift is the vacuum step of a blank, which is the same stack with a layer of HfO₂, less this stack's.", "check_against_measurements": "This method missed its check: for six elements, differences between mean shifts were 0.32 V off, where 0.25 was allowed and predicting no change gives 0.44. That supports a large change's direction, and not its size. The other quantities are unchecked. No measured shift was compared for Ba. No measured shift was compared for Li.", "limits": "There is no silicon channel, gate metal or fixed charge, and the layer was put at the interface by hand. The potentials have no explicit long-range electrostatics. PET-MAD's energies favour large dipoles more than r²SCAN's do, so it probably exaggerates differences between layers. The slab's free faces can set its gap. The melt's height is fixed by an assumed volume for each oxide, which the added thickness mostly repeats.", "note": "This is one small glass. Its step scatters from glass to glass by 0.6 to 1.2 V, depending on the layer, so only the mean of many is a prediction. A state's shares are as the DFT code divides it among the atoms, and another division would give other shares.", "zero_of_the_shifts": "The blank only adds HfO₂ to HfO₂, which should shift nothing, yet its vacuum step lies 0.26 ± 0.05 V from that of the stack with no layer, for an unknown cause. So the zero of these shifts is unsure by about that much, and those from the blank were mostly more negative than the measured ones.", "threshold_shift_of_all_cells_V": {"mean": -1.158, "standard_error": 0.077, "cells": 126, "mean_from_the_stack_with_no_layer": -0.893}, "r2SCAN": {"vacuum_step_hafnia_less_silica_eV": -0.498, "slab_gap_eV": 3.861, "highest_filled_state_shares": {"O": 0.91, "Si": 0.01, "Hf": 0.03, "Ba": 0.04, "Li": 0.01}, "lowest_empty_state_shares": {"O": 0.4, "Si": 0.0, "Hf": 0.6, "Ba": 0.0, "Li": 0.0}, "threshold_shift_V": -0.604, "largest_force_left_eV_per_angstrom": 0.107, "dopants": {"Ba": {"effective_coordination_number": 6.01, "oxygen_bond_angstrom": 2.706, "share_of_its_oxygens_on_Si": 0.67, "share_of_its_oxygens_on_Hf": 0.57}, "Li": {"effective_coordination_number": 3.57, "oxygen_bond_angstrom": 1.987, "share_of_its_oxygens_on_Si": 0.75, "share_of_its_oxygens_on_Hf": 0.33}}, "Si_O_Si_bridges": 41, "oxygens_on_one_Si": 14, "O_O_bonds": 0}, "structure_from_the_learned_potentials": {"cell_angstrom": [10.5, 10.5, 28.0], "elements": "O Si O Si O O Si Si O Si O Si O O O O Si O O O O Si Si O O O Si O O O O O Si O O O O Si O O O O Si O O Si Si Si O O O Si O O Si O O O O O O Si Si O O O O O Si Si Si Si O O O O O Hf O Hf O Hf O O O O Hf O O O Hf O O O Hf Hf O O O O O Hf O O O Hf O O O O O Hf Hf Hf Hf Hf Hf O O Hf O O O O Hf Hf O Hf O O Hf O Hf O O O O Hf Hf Hf O O O O O Ba Ba O O O Li O Ba O Ba Li Li Li", "tags": "11000111100000111010100001100110101010001001010000001100100111111111110012121112111122121221121111122122122212211212212221221212222211112212121111111111111111", "positions_angstrom": [[1.448, 9.492, 13.14], [5.562, 2.277, 10.392], [5.775, 4.204, 5.463], [0.482, 7.724, 6.106], [7.397, 4.171, 7.473], [3.052, 4.127, 9.961], [7.152, 0.025, 11.396], [2.001, 5.368, 13.354], [5.922, 1.117, 11.547], [7.151, 4.893, 6.026], [1.87, 5.605, 8.341], [2.647, 4.184, 8.352], [4.549, 8.046, 6.364], [10.038, 4.964, 7.338], [6.897, 2.67, 9.558], [5.134, 5.923, 10.71], [5.665, 7.12, 9.787], [0.224, 9.252, 5.562], [7.203, 7.75, 9.789], [6.677, 8.81, 7.477], [5.088, 3.448, 11.421], [1.114, 0.074, 6.014], [10.056, 5.0, 5.706], [2.691, 8.866, 8.267], [0.391, 0.531, 7.383], [8.805, 5.335, 12.281], [4.108, 4.724, 11.108], [0.072, 7.45, 7.682], [1.223, 1.496, 5.233], [10.193, 5.896, 9.894], [0.015, 9.776, 10.961], [8.544, 4.627, 5.202], [2.988, 8.811, 9.888], [0.797, 4.043, 5.226], [3.386, 5.053, 12.489], [3.434, 2.932, 5.517], [6.91, 10.242, 9.764], [5.918, 7.465, 6.995], [4.088, 4.281, 7.616], [10.306, 6.548, 5.224], [4.429, 0.907, 14.283], [8.363, 1.619, 7.568], [0.286, 5.98, 8.362], [0.424, 1.715, 12.059], [2.669, 10.062, 6.068], [8.126, 5.436, 13.81], [9.507, 0.617, 8.19], [7.537, 9.067, 8.823], [5.611, 6.534, 8.287], [2.092, 7.518, 6.054], [8.942, 9.605, 8.295], [4.738, 3.371, 6.42], [4.398, 1.723, 9.499], [9.985, 1.338, 9.547], [7.131, 2.637, 7.957], [1.788, 3.089, 7.48], [6.587, 5.031, 13.937], [5.706, 2.26, 7.19], [6.842, 6.506, 6.058], [4.09, 0.481, 16.872], [7.016, 9.239, 12.304], [10.054, 0.832, 11.094], [3.848, 1.55, 15.603], [4.586, 8.344, 9.979], [0.892, 5.127, 12.167], [1.92, 6.77, 14.095], [8.498, 0.866, 11.592], [2.991, 10.322, 10.348], [0.866, 8.708, 11.87], [10.145, 5.956, 11.567], [1.808, 2.898, 5.842], [3.081, 8.616, 6.702], [10.284, 7.495, 12.098], [2.037, 9.016, 22.794], [7.269, 3.062, 16.964], [5.537, 9.014, 22.79], [4.44, 8.036, 17.575], [1.908, 3.844, 16.431], [7.11, 8.481, 18.097], [3.788, 2.616, 22.356], [2.236, 2.663, 18.173], [3.718, 1.394, 18.741], [7.374, 0.325, 17.115], [6.06, 8.759, 15.391], [3.79, 4.086, 20.965], [7.289, 4.085, 20.974], [7.46, 6.65, 18.658], [2.046, 6.573, 22.739], [9.005, 0.22, 19.175], [0.287, 4.089, 20.978], [7.286, 2.612, 22.361], [1.975, 7.977, 10.821], [5.49, 0.157, 19.095], [9.036, 6.572, 22.746], [3.571, 6.558, 18.568], [0.378, 1.527, 18.505], [2.063, 0.307, 19.186], [0.155, 0.129, 17.153], [2.021, 5.339, 19.243], [2.041, 3.765, 22.786], [7.291, 1.36, 20.774], [5.662, 9.531, 17.229], [3.795, 6.614, 20.78], [0.28, 1.363, 20.78], [1.898, 4.196, 14.477], [5.54, 5.203, 21.262], [0.285, 9.334, 20.98], [7.29, 6.612, 20.783], [7.114, 5.625, 16.969], [3.786, 9.334, 20.973], [9.035, 3.763, 22.794], [9.052, 4.138, 17.018], [5.556, 4.191, 17.364], [3.788, 7.865, 22.367], [0.431, 6.467, 18.612], [0.287, 7.868, 22.374], [9.037, 5.204, 21.27], [1.896, 7.6, 17.978], [5.538, 1.32, 22.726], [7.287, 7.864, 22.37], [3.786, 1.359, 20.774], [9.112, 2.69, 18.655], [7.289, 9.332, 20.976], [5.539, 6.57, 22.74], [8.99, 9.506, 17.463], [0.286, 2.616, 22.364], [9.283, 8.907, 15.569], [5.538, 10.448, 21.257], [0.289, 6.615, 20.788], [9.035, 9.016, 22.798], [2.036, 10.452, 21.263], [5.535, 3.762, 22.787], [7.644, 9.083, 14.263], [9.402, 7.752, 18.359], [4.589, 2.953, 16.014], [9.01, 5.308, 18.976], [2.035, 1.324, 22.731], [9.036, 10.452, 21.264], [7.353, 1.663, 18.614], [2.04, 5.205, 21.264], [5.42, 2.749, 18.739], [9.033, 1.321, 22.737], [3.654, 5.125, 17.117], [5.562, 5.607, 19.047], [0.386, 5.324, 16.944], [6.537, 2.504, 14.009], [2.873, 1.44, 12.316], [2.28, 1.875, 15.542], [7.975, 0.474, 14.288], [8.955, 4.534, 14.948], [6.442, 6.571, 15.222], [8.184, 7.007, 14.247], [2.454, 8.683, 15.496], [0.094, 2.835, 16.684], [10.35, 1.145, 14.604], [4.883, 10.415, 9.885], [9.869, 7.142, 15.054], [2.779, 1.042, 8.957]]}, "structure_after_r2SCAN": {"cell_angstrom": [10.5, 10.5, 28.0], "elements": "O Si O Si O O Si Si O Si O Si O O O O Si O O O O Si Si O O O Si O O O O O Si O O O O Si O O O O Si O O Si Si Si O O O Si O O Si O O O O O O Si Si O O O O O Si Si Si Si O O O O O Hf O Hf O Hf O O O O Hf O O O Hf O O O Hf Hf O O O O O Hf O O O Hf O O O O O Hf Hf Hf Hf Hf Hf O O Hf O O O O Hf Hf O Hf O O Hf O Hf O O O O Hf Hf Hf O O O O O Ba Ba O O O Li O Ba O Ba Li Li Li", "tags": "11000111100000111010100001100110101010001001010000001100100111111111110012121112111122121221121111122122122212211212212221221212222211112212121111111111111111", "positions_angstrom": [[1.366, 9.317, 13.124], [5.528, 2.271, 10.383], [5.775, 4.204, 5.463], [0.482, 7.724, 6.106], [7.397, 4.171, 7.473], [3.067, 4.152, 9.956], [7.125, -0.016, 11.349], [1.98, 5.261, 13.298], [5.901, 1.081, 11.504], [7.151, 4.893, 6.026], [1.87, 5.605, 8.341], [2.647, 4.184, 8.352], [4.549, 8.046, 6.364], [10.038, 4.964, 7.338], [6.864, 2.68, 9.554], [5.226, 5.878, 10.696], [5.692, 7.11, 9.788], [0.224, 9.252, 5.562], [7.228, 7.738, 9.765], [6.677, 8.81, 7.477], [5.039, 3.423, 11.436], [1.114, 0.074, 6.014], [10.056, 5.0, 5.706], [2.691, 8.866, 8.267], [0.391, 0.531, 7.383], [8.82, 5.14, 12.171], [4.13, 4.748, 11.098], [0.072, 7.45, 7.682], [1.223, 1.496, 5.233], [10.17, 5.844, 9.86], [-0.074, 9.68, 10.941], [8.544, 4.627, 5.202], [2.98, 8.779, 9.889], [0.797, 4.043, 5.226], [3.392, 5.24, 12.421], [3.434, 2.932, 5.517], [6.877, 10.251, 9.711], [5.918, 7.465, 6.995], [4.088, 4.281, 7.616], [10.306, 6.548, 5.224], [4.6, 0.679, 14.056], [8.363, 1.619, 7.568], [0.286, 5.98, 8.362], [0.424, 1.61, 12.036], [2.669, 10.062, 6.068], [8.202, 5.213, 13.733], [9.507, 0.617, 8.19], [7.537, 9.067, 8.823], [5.611, 6.534, 8.287], [2.092, 7.518, 6.054], [8.942, 9.605, 8.295], [4.738, 3.371, 6.42], [4.358, 1.711, 9.498], [10.013, 1.314, 9.543], [7.131, 2.637, 7.957], [1.788, 3.089, 7.48], [6.644, 4.872, 13.864], [5.706, 2.26, 7.19], [6.842, 6.506, 6.058], [4.209, 0.158, 16.642], [6.986, 9.116, 12.128], [10.032, 0.761, 11.069], [3.985, 1.242, 15.393], [4.574, 8.302, 9.993], [0.906, 4.988, 12.081], [1.656, 6.575, 14.13], [8.47, 0.831, 11.53], [2.966, 10.276, 10.396], [0.818, 8.61, 11.807], [10.142, 5.815, 11.513], [1.808, 2.898, 5.842], [3.081, 8.616, 6.702], [10.27, 7.361, 12.074], [2.19, 8.693, 22.565], [7.398, 2.752, 16.772], [5.69, 8.69, 22.561], [4.545, 7.757, 17.379], [2.064, 3.528, 16.232], [7.251, 8.175, 17.895], [3.941, 2.293, 22.127], [2.39, 2.34, 17.945], [3.876, 1.098, 18.523], [7.517, 0.013, 16.893], [6.168, 8.452, 15.199], [3.943, 3.763, 20.736], [7.442, 3.761, 20.746], [7.626, 6.341, 18.434], [2.199, 6.25, 22.51], [9.167, -0.119, 18.933], [0.44, 3.766, 20.749], [7.44, 2.288, 22.132], [1.927, 7.916, 10.754], [5.639, -0.151, 18.866], [9.19, 6.249, 22.517], [3.714, 6.249, 18.364], [0.532, 1.182, 18.286], [2.232, -0.008, 18.959], [0.359, -0.256, 16.965], [2.181, 5.013, 19.02], [2.194, 3.441, 22.557], [7.444, 1.036, 20.546], [5.797, 9.217, 17.03], [3.948, 6.291, 20.551], [0.433, 1.04, 20.551], [2.095, 3.962, 14.268], [5.693, 4.88, 21.034], [0.438, 9.011, 20.752], [7.443, 6.289, 20.555], [7.248, 5.321, 16.775], [3.939, 9.011, 20.745], [9.188, 3.44, 22.565], [9.213, 3.805, 16.833], [5.697, 3.9, 17.179], [3.942, 7.542, 22.138], [0.572, 6.117, 18.398], [0.44, 7.544, 22.145], [9.19, 4.881, 21.041], [2.021, 7.288, 17.818], [5.692, 0.997, 22.497], [7.44, 7.541, 22.141], [3.939, 1.036, 20.546], [9.254, 2.354, 18.439], [7.442, 9.008, 20.747], [5.692, 6.247, 22.511], [9.126, 9.179, 17.221], [0.439, 2.293, 22.135], [9.414, 8.783, 15.271], [5.691, 10.125, 21.028], [0.442, 6.292, 20.56], [9.188, 8.692, 22.569], [2.189, 10.128, 21.034], [5.688, 3.439, 22.558], [7.703, 8.835, 14.047], [9.538, 7.384, 18.026], [4.682, 2.643, 15.87], [9.162, 4.979, 18.767], [2.188, 1.001, 22.502], [9.189, 10.128, 21.035], [7.489, 1.341, 18.392], [2.193, 4.882, 21.035], [5.563, 2.446, 18.546], [9.186, 0.998, 22.508], [3.799, 4.829, 16.91], [5.702, 5.294, 18.835], [0.566, 4.926, 16.775], [6.69, 2.338, 13.924], [2.877, 1.534, 12.343], [2.412, 1.563, 15.271], [7.966, 0.229, 14.102], [9.012, 4.184, 14.766], [6.524, 6.378, 15.116], [8.334, 6.783, 14.132], [2.399, 8.562, 15.559], [0.243, 2.477, 16.481], [10.37, 0.8, 14.484], [4.846, 10.407, 9.975], [10.266, 7.235, 14.246], [2.749, 0.99, 9.003]]}, "run_times": ["melt and quench of 2 cells with the learned potential PET-MAD, 64 runs (158 atoms): 1,966 to 4,964 s each on 4 vCPUs (AMD EPYC, Intel Xeon).", "r²SCAN relaxation, 126 runs (158 atoms): 101 to 1,729 s each on 16 vCPUs (AMD EPYC, Intel Xeon).", "HSE06 single point, 4 runs (158 atoms): 410 to 620 s each on 16 vCPUs (AMD EPYC)."]}